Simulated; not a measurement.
{"formula": "PbBi2S4", "space_group": "Pnma", "property": "the elastic constants, and the bulk, shear and Young's moduli", "method": {"name": "small strains, starting from the crystal as relaxed in r²SCAN+rVV10", "program": "our DFT code", "run_in": "r²SCAN+rVV10", "as_run": ["Our DFT code strained the relaxed crystal, in r²SCAN+rVV10."], "by_quantity": ["bulk modulus: r²SCAN+rVV10, Hill's mean"], "in_general": "The cell is strained slightly along each independent direction, its atoms are relaxed, and the elastic constants are read from the stresses, in the ground state's own method and magnetic order. The moduli are Hill's means for a dense polycrystal at 0 K. They say how a perfect crystal gives at first, and nothing of when it yields or breaks. Our DFT code, VASP or ABINIT gives the forces and stresses, and our own scripts fit the constants to them. Outside our DFT code they also relax the atoms, and they correct VASP's stress for its cutoff."}, "notes": ["Our DFT code strained the relaxed crystal, in r²SCAN+rVV10."], "caution": "Some of these results are doubtful; see the notes after them.", "structure": {"cell": {"a": 11.846, "b": 4.062, "c": 14.552}, "sites": [["Pb", "4c", 0.2426, 0.25, 0.1532], ["Bi", "4c", 0.0699, 0.25, 0.8924], ["Bi", "4c", 0.0943, 0.25, 0.3978], ["S", "4c", 0.0146, 0.25, 0.2139], ["S", "4c", 0.0587, 0.25, 0.5904], ["S", "4c", 0.2653, 0.25, 0.8006], ["S", "4c", 0.3433, 0.25, 0.5148]], "relaxed_in": "r²SCAN+rVV10", "starting_structure": "a measured one from the Crystallography Open Database"}, "values": {"bulk_modulus_in_GPa": 34, "shear_modulus_in_GPa": 22, "Young's_modulus_in_GPa": 55}, "notes_on_the_results": {"notes": ["Elastic constants in GPa (atoms relaxed under strains of about 1%, x along a and y in the plane of a and b): C₁₁ = 38.3, C₁₂ = 30.0, C₁₃ = 3.1, C₂₂ = 99.2, C₂₃ = 44.4, C₃₃ = 77.7, C₄₄ = 39.3, C₅₅ = 16.1, C₆₆ = 23.9.", "A polycrystal, by Hill's mean: bulk modulus 33.5 GPa, shear modulus 22.5 GPa, Young's modulus 55.1 GPa, Poisson's ratio 0.23. The crystal is so anisotropic that the mean is only a rough guide, since Reuss's and Voigt's bounds put the bulk modulus between 25.9 and 41.1 GPa."]}, "run_times": {"this_calculation": ["Our DFT code, r²SCAN+rVV10 relaxation in a fixed cell for the elastic constants, 2 runs (28 atoms, 32 k-points): 5 s (7 steps) and 6 s (8 steps) on one H100 GPU.", "Our DFT code, r²SCAN+rVV10 relaxation in a fixed cell for the elastic constants, 5 runs (28 atoms, 32 k-points): from 2.5 min (7 steps) to 8.9 min (8 steps) on 4 vCPUs, summing to 23 min.", "Together these used 93 vCPU-minutes and 10 s of an H100."]}}